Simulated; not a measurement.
{"material": "amorphous SiO₂/largely crystalline HfO₂ with an oxide layer of 75% Dy and 25% Ge", "family": "dipole layers between amorphous silica and largely crystalline hafnia", "design": {"dopant": "Ge", "codopant": "Dy", "share": 75}, "added_cations_1e14_per_cm2": {"Dy": 5.44, "Ge": 1.81}, "method": "Learned potentials made this structure. NEP89 quenched the two films, and PET-MAD relaxed them, and then, with every mass set to 25 u, melted the middle of the stack at 5000 K, held it at 3200 K for 4.5 ps, cooled it to 1400 K in 9 ps and then to 100 K, and relaxed it. r²SCAN in our DFT code at 500 eV (PAW, Γ point, dipole correction) then relaxed it for up to 12 steps, towards 0.12 eV/Å. Atoms tagged 0 stayed where the potentials put them, and those tagged 2 moved as one body. The undoped stacks' and crystalline oxides' values were calculated beforehand in our DFT code, with the same PAW files. A threshold shift is the vacuum step of a blank, which is the same stack with a layer of HfO₂, less this stack's. The learned potential is poor for open 4f shells, so it melted Y in place of Dy, and only the DFT relaxation tells the two apart. There Dy is trivalent, with its 4f electrons held in the core, so their levels are left out of the gap.", "check_against_measurements": "This method missed its check: for six elements, differences between mean shifts were 0.32 V off, where 0.25 was allowed and predicting no change gives 0.44. That supports a large change's direction, and not its size. The other quantities are unchecked. Measured with Dy alone, in other stacks: about −0.25 V from a 1 nm cap, of which an unknown share reached the interface (Van Elshocht et al., Journal of Vacuum Science and Technology B 27, 209, 2009). No measured shift was compared for Ge.", "limits": "There is no silicon channel, gate metal or fixed charge, and the layer was put at the interface by hand. The potentials have no explicit long-range electrostatics. PET-MAD's energies favour large dipoles more than r²SCAN's do, so it probably exaggerates differences between layers. The slab's free faces can set its gap. The melt's height is fixed by an assumed volume for each oxide, which the added thickness mostly repeats.", "note": "This is one small glass. Its step scatters from glass to glass by 0.6 to 1.2 V, depending on the layer, so only the mean of many is a prediction. A state's shares are as our DFT code divides it among the atoms, and another division would give other shares.", "caution": "Some of these results are doubtful; see the notes after them.", "zero_of_the_shifts": "The blank only adds HfO₂ to HfO₂, which should shift nothing, yet its vacuum step lies 0.26 ± 0.05 V from that of the stack with no layer, for an unknown cause. So the zero of these shifts is unsure by about that much, and those from the blank were mostly more negative than the measured ones.", "threshold_shift_of_all_cells_V": {"mean": -0.312, "standard_error": 0.073, "cells": 125, "mean_from_the_stack_with_no_layer": -0.043}, "r2SCAN": {"vacuum_step_hafnia_less_silica_eV": -1.3, "slab_gap_eV": 4.248, "highest_filled_state_shares": {"O": 0.94, "Si": 0.02, "Hf": 0.03, "Dy": 0.01, "Ge": 0.0}, "lowest_empty_state_shares": {"O": 0.49, "Si": 0.01, "Hf": 0.38, "Dy": 0.03, "Ge": 0.09}, "threshold_shift_V": -0.318, "largest_force_left_eV_per_angstrom": 0.476, "dopants": {"Dy": {"effective_coordination_number": 5.49, "oxygen_bond_angstrom": 2.278, "share_of_its_oxygens_on_Si": 0.42, "share_of_its_oxygens_on_Hf": 0.54}, "Ge": {"effective_coordination_number": 3.92, "oxygen_bond_angstrom": 1.778, "share_of_its_oxygens_on_Si": 0.25, "share_of_its_oxygens_on_Hf": 0.5}}, "Si_O_Si_bridges": 43, "oxygens_on_one_Si": 10, "O_O_bonds": 0}, "structure_from_the_learned_potentials": {"cell_angstrom": [10.5, 10.5, 29.0], "elements": "O O O O O O Si Si O Si Si O Si Si O O O Si O O O O O Si O Si O O O O O O Si O O Si Si Si O Si O O O O Si O O O Si O O Si Si Si O Si O O O Si O Si O O O Si O O O Si O O O Hf O Hf O O Hf O O O O O Hf Hf O O O O O O Hf O Hf O O O O Hf O O O O O O Hf Hf Hf Hf O O Hf O O O Hf Hf O O O Hf O O O Hf Hf Hf O Hf O O O Hf Hf O O Hf O O O O O Hf Dy Ge O O O O O O O Dy O Dy O Dy Dy O O Ge Dy O O", "tags": "010010110101110000001111100001100101110110010101000011100010001111111111211221122212122212112112111122211112121122222122212122222121121112112111111111111111111111111", "positions_angstrom": [[6.141, 8.973, 7.318], [3.352, 1.616, 13.556], [9.391, 1.949, 9.078], [10.166, 5.298, 6.272], [0.928, 7.539, 9.733], [6.963, 2.756, 8.431], [8.365, 3.216, 9.207], [0.559, 9.416, 13.135], [1.742, 6.793, 5.5], [4.771, 8.928, 10.5], [8.683, 5.002, 6.878], [8.574, 0.168, 11.137], [0.146, 1.82, 13.592], [3.65, 8.72, 13.468], [5.403, 3.307, 6.473], [3.148, 7.397, 7.677], [1.824, 9.548, 8.001], [3.17, 6.574, 6.272], [3.683, 3.306, 8.451], [4.172, 9.455, 9.068], [6.0, 9.841, 10.997], [0.922, 1.669, 15.019], [9.232, 6.46, 10.842], [3.472, 3.635, 10.083], [5.22, 7.455, 10.084], [0.199, 6.823, 6.022], [8.494, 9.266, 6.594], [4.538, 7.1, 5.544], [6.724, 8.22, 5.023], [4.202, 2.715, 11.241], [5.14, 3.074, 18.383], [7.877, 6.436, 6.657], [0.592, 8.653, 8.588], [1.89, 3.648, 10.488], [10.077, 9.801, 9.072], [9.008, 0.393, 9.576], [0.261, 6.978, 11.1], [7.081, 0.206, 11.854], [7.638, 0.006, 8.832], [8.165, 5.304, 11.281], [6.084, 1.254, 15.234], [3.407, 5.007, 6.524], [8.854, 4.558, 8.452], [0.978, 5.713, 11.834], [5.357, 8.448, 5.961], [8.061, 5.129, 12.858], [4.016, 9.436, 6.303], [4.582, 9.899, 14.147], [8.147, 7.855, 5.812], [7.968, 3.675, 6.193], [6.979, 1.038, 6.485], [7.304, 10.127, 7.306], [3.904, 2.923, 12.863], [5.344, 5.891, 9.876], [6.56, 9.177, 15.821], [4.506, 4.257, 7.44], [0.11, 7.644, 7.424], [5.345, 5.358, 8.353], [2.084, 9.201, 13.865], [3.329, 9.028, 7.752], [9.567, 7.525, 5.044], [6.842, 2.643, 6.821], [8.426, 3.722, 10.764], [9.117, 1.937, 14.178], [3.802, 8.747, 11.844], [6.101, 10.221, 14.652], [4.045, 5.125, 10.453], [5.202, 3.447, 13.838], [6.736, 5.557, 10.582], [1.485, 4.179, 11.99], [0.446, 8.31, 11.988], [0.486, 0.485, 12.698], [10.344, 3.657, 23.975], [3.397, 9.379, 18.556], [10.377, 7.856, 20.044], [10.342, 10.348, 22.45], [5.093, 9.229, 22.162], [5.405, 5.565, 18.182], [5.16, 6.792, 19.837], [5.092, 6.507, 21.963], [5.093, 3.978, 22.153], [6.84, 3.658, 23.973], [6.614, 3.79, 16.236], [8.592, 9.233, 22.157], [4.919, 1.624, 19.845], [6.842, 5.096, 22.443], [10.345, 6.464, 23.915], [10.34, 1.214, 23.927], [6.867, 0.106, 20.348], [1.592, 9.228, 22.158], [10.297, 5.381, 20.295], [6.908, 5.368, 20.258], [1.592, 7.755, 23.547], [3.362, 0.203, 20.335], [3.547, 4.4, 18.174], [8.593, 3.983, 22.161], [5.08, 0.197, 18.405], [1.54, 7.963, 18.168], [8.648, 5.506, 18.239], [6.829, 9.489, 18.683], [5.1, 1.257, 21.966], [8.592, 6.51, 21.96], [3.339, 8.904, 23.977], [3.179, 9.266, 16.534], [3.374, 7.877, 19.969], [8.32, 0.37, 18.232], [6.858, 4.049, 18.608], [1.592, 2.509, 23.552], [8.62, 6.849, 19.862], [5.092, 7.757, 23.55], [3.513, 5.364, 20.087], [6.796, 2.645, 20.126], [10.345, 5.094, 22.444], [3.343, 6.461, 23.919], [1.597, 6.505, 21.961], [10.341, 8.905, 23.974], [3.342, 10.342, 22.449], [10.431, 9.364, 18.568], [6.842, 6.464, 23.918], [6.843, 8.906, 23.976], [8.594, 1.262, 21.966], [1.493, 1.51, 19.8], [1.594, 3.976, 22.157], [8.555, 8.28, 18.209], [3.344, 3.655, 23.974], [3.343, 5.094, 22.444], [8.592, 7.76, 23.545], [5.094, 2.51, 23.548], [3.345, 1.213, 23.918], [8.522, 1.536, 19.898], [1.588, 1.255, 21.969], [6.876, 7.951, 20.104], [1.555, 5.098, 18.427], [6.843, 10.348, 22.451], [10.32, 4.018, 18.667], [10.234, 0.11, 20.216], [1.689, 0.008, 18.469], [8.593, 2.51, 23.552], [3.413, 5.911, 16.701], [10.295, 2.693, 20.236], [6.847, 1.215, 23.926], [10.278, 6.871, 16.111], [3.718, 2.733, 16.287], [1.606, 6.659, 19.797], [2.0, 7.43, 16.005], [5.306, 2.857, 15.593], [9.815, 4.115, 16.388], [9.947, 9.054, 14.174], [7.601, 6.5, 15.876], [3.902, 7.418, 14.386], [10.185, 10.0, 16.685], [5.237, 8.14, 18.159], [0.767, 2.366, 17.952], [7.483, 3.147, 13.354], [3.087, 2.704, 19.577], [9.683, 1.719, 16.498], [0.412, 3.157, 12.682], [2.828, 0.772, 15.43], [5.363, 6.954, 16.243], [6.694, 1.727, 12.045], [7.118, 10.031, 13.386], [9.042, 5.661, 16.427], [8.772, 8.56, 15.77], [2.813, 4.155, 12.929], [8.551, 2.913, 18.308]]}, "structure_after_r2SCAN": {"cell_angstrom": [10.5, 10.5, 29.0], "elements": "O O O O O O Si Si O Si Si O Si Si O O O Si O O O O O Si O Si O O O O O O Si O O Si Si Si O Si O O O O Si O O O Si O O Si Si Si O Si O O O Si O Si O O O Si O O O Si O O O Hf O Hf O O Hf O O O O O Hf Hf O O O O O O Hf O Hf O O O O Hf O O O O O O Hf Hf Hf Hf O O Hf O O O Hf Hf O O O Hf O O O Hf Hf Hf O Hf O O O Hf Hf O O Hf O O O O O Hf Dy Ge O O O O O O O Dy O Dy O Dy Dy O O Ge Dy O O", "tags": "010010110101110000001111100001100101110110010101000011100010001111111111211221122212122212112112111122211112121122222122212122222121121112112111111111111111111111111", "positions_angstrom": [[6.141, 8.973, 7.318], [3.191, 1.438, 13.672], [9.391, 1.949, 9.078], [10.166, 5.298, 6.272], [1.034, 7.566, 9.709], [6.963, 2.756, 8.431], [8.346, 3.212, 9.191], [0.493, 9.722, 12.802], [1.742, 6.793, 5.5], [4.687, 8.866, 10.483], [8.683, 5.002, 6.878], [8.568, 0.123, 11.111], [-0.082, 1.994, 13.06], [3.498, 8.966, 13.281], [5.403, 3.307, 6.473], [3.148, 7.397, 7.677], [1.824, 9.548, 8.001], [3.17, 6.574, 6.272], [3.683, 3.306, 8.451], [4.172, 9.455, 9.068], [6.092, 9.495, 10.988], [0.629, 1.937, 14.507], [9.397, 6.387, 10.781], [3.482, 3.529, 10.072], [4.772, 7.296, 10.186], [0.199, 6.823, 6.022], [8.494, 9.266, 6.594], [4.538, 7.1, 5.544], [6.724, 8.22, 5.023], [3.782, 2.341, 11.172], [5.13, 3.13, 17.797], [7.877, 6.436, 6.657], [0.592, 8.653, 8.588], [1.919, 3.964, 10.297], [10.077, 9.801, 9.072], [9.011, 0.389, 9.571], [0.351, 7.046, 11.071], [7.044, 0.091, 11.748], [7.638, 0.006, 8.832], [8.167, 5.418, 11.189], [6.086, 1.387, 15.047], [3.407, 5.007, 6.524], [8.854, 4.558, 8.452], [1.154, 5.905, 11.9], [5.357, 8.448, 5.961], [7.9, 5.237, 12.737], [4.016, 9.436, 6.303], [4.654, 9.898, 13.906], [8.147, 7.855, 5.812], [7.968, 3.675, 6.193], [6.979, 1.038, 6.485], [7.304, 10.127, 7.306], [3.618, 2.659, 12.786], [5.376, 5.854, 9.889], [6.547, 9.369, 15.728], [4.506, 4.257, 7.44], [0.11, 7.644, 7.424], [5.345, 5.358, 8.353], [1.923, 9.417, 13.64], [3.329, 9.028, 7.752], [9.567, 7.525, 5.044], [6.842, 2.643, 6.821], [8.187, 3.763, 10.729], [8.87, 2.021, 13.603], [3.6, 9.02, 11.673], [6.045, 10.347, 14.518], [4.474, 4.726, 10.642], [4.989, 3.311, 13.522], [6.909, 5.967, 10.353], [1.42, 4.302, 11.816], [0.323, 8.419, 11.889], [0.525, 0.737, 12.167], [10.284, 3.775, 23.358], [3.367, 9.443, 18.035], [10.326, 7.961, 19.516], [10.282, 10.466, 21.833], [5.033, 9.347, 21.545], [5.31, 5.64, 17.616], [5.085, 6.881, 19.251], [5.032, 6.625, 21.346], [5.033, 4.096, 21.536], [6.781, 3.776, 23.356], [6.466, 3.975, 15.718], [8.532, 9.351, 21.54], [4.901, 1.7, 19.249], [6.783, 5.214, 21.826], [10.285, 6.582, 23.298], [10.28, 1.332, 23.31], [6.79, 0.229, 19.706], [1.532, 9.346, 21.541], [10.216, 5.473, 19.654], [6.858, 5.493, 19.654], [1.532, 7.873, 22.93], [3.314, 0.304, 19.748], [3.47, 4.47, 17.569], [8.534, 4.1, 21.544], [4.991, 0.288, 17.802], [1.454, 8.043, 17.627], [8.595, 5.648, 17.597], [6.757, 9.583, 17.995], [5.04, 1.374, 21.349], [8.533, 6.628, 21.343], [3.28, 9.022, 23.36], [3.029, 9.391, 16.054], [3.287, 7.955, 19.434], [8.2, 0.522, 17.575], [6.801, 4.173, 18.022], [1.533, 2.626, 22.934], [8.57, 6.974, 19.246], [5.032, 7.875, 22.933], [3.422, 5.452, 19.528], [6.761, 2.777, 19.55], [10.285, 5.212, 21.827], [3.283, 6.579, 23.302], [1.537, 6.623, 21.344], [10.281, 9.023, 23.357], [3.283, 10.46, 21.832], [10.431, 9.454, 18.026], [6.782, 6.582, 23.301], [6.783, 9.024, 23.358], [8.534, 1.38, 21.349], [1.435, 1.648, 19.211], [1.535, 4.093, 21.54], [8.579, 8.432, 17.635], [3.284, 3.773, 23.357], [3.284, 5.212, 21.827], [8.532, 7.878, 22.928], [5.034, 2.628, 22.931], [3.285, 1.331, 23.301], [8.44, 1.639, 19.272], [1.529, 1.373, 21.352], [6.812, 8.057, 19.438], [1.494, 5.175, 17.825], [6.783, 10.466, 21.834], [10.258, 4.128, 17.986], [10.181, 0.233, 19.608], [1.684, 0.153, 17.873], [8.533, 2.628, 22.935], [3.314, 6.003, 16.171], [10.243, 2.812, 19.564], [6.787, 1.333, 23.309], [10.15, 7.018, 15.401], [3.517, 2.977, 15.966], [1.538, 6.723, 19.22], [1.9, 7.517, 15.476], [5.15, 2.911, 15.303], [9.683, 4.244, 15.746], [9.754, 9.696, 13.751], [7.48, 6.699, 15.314], [3.697, 7.551, 14.03], [10.233, 10.179, 16.179], [5.097, 8.205, 17.599], [0.708, 2.429, 17.247], [7.194, 3.185, 12.926], [3.043, 2.786, 18.981], [9.372, 1.829, 15.896], [0.139, 3.365, 12.198], [2.209, 1.034, 15.603], [5.245, 6.994, 15.712], [6.482, 1.57, 11.736], [7.147, 10.069, 13.34], [8.914, 5.796, 15.754], [8.71, 8.748, 15.236], [2.59, 3.933, 12.872], [8.478, 3.032, 17.695]]}, "notes_on_the_results": {"known_limit": "Where our DFT code holds a lanthanide's 4f shell in the core, it uses pslibrary's PAW files with an added f projector. That projector was set by agreement with VASP, so a repeat in VASP isn't wholly independent. "}, "run_times": ["melt and quench of 2 cells with the learned potential PET-MAD, 64 runs (165 atoms): 2,456 to 5,057 s each on 4 vCPUs (AMD EPYC, Intel Xeon).", "r²SCAN relaxation in our DFT code, 128 runs (165 atoms): 150 to 1,393 s each on 16 vCPUs (AMD EPYC, Intel Xeon).", "HSE06 single point in our DFT code, 3 runs (165 atoms): 461 to 1,679 s each on 16 vCPUs (AMD EPYC, Intel Xeon)."]}